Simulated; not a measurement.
{"formula": "FeGa3", "space_group": "P4_2/mnm", "property": "electric field gradients and quadrupole couplings", "method": {"name": "r²SCAN", "program": "dft", "known_error": "In our tests on 74 crystals, 83 quadrupole couplings of various elements lay typically 10% from the measured ones, and within 25% four times in five, though small ones can be far off."}, "notes": ["The gradients are for atoms at rest. Vzz is the tensor's principal value of largest size. A coupling is the size of eQVzz/h, for the isotope's tabulated quadrupole moment Q (Stone, IAEA, INDC(NDS)-0833, 2021). A site's number counts its element's sites in the structure's order.", "The remaining notes are on the crystal's structure and ground state.", "In an intermetallic compound, boride, carbide or silicide of a transition metal, the gap in r²SCAN can be too wide as well as too narrow."], "caution": "Some of these results are doubtful; see the notes after them.", "structure": {"cell": {"a": 6.185, "c": 6.495}, "sites": [["Fe", "4f", 0.157, 0.157, 0], ["Ga", "4c", 0, 0.5, 0], ["Ga", "8j", 0.3447, 0.3447, 0.2637]], "relaxed_in": "r²SCAN", "starting_structure": "a measured one from the Crystallography Open Database"}, "values": {"sites": {"Fe": {"Vzz_1e21_V_per_m2": 1.47, "asymmetry": 0.11}, "Ga1": {"Vzz_1e21_V_per_m2": -21.0, "asymmetry": 0.13, "Vzz_axis": "at right angles to c (towards a neighbouring Fe)", "isotope": "69Ga", "quadrupole_coupling_size_MHz": 86.8, "highest_NQR_line_MHz": 43.5}, "Ga2": {"Vzz_1e21_V_per_m2": -15.1, "asymmetry": 0.95, "Vzz_axis": "towards a neighbouring Fe", "isotope": "69Ga", "quadrupole_coupling_size_MHz": 62.6, "highest_NQR_line_MHz": 35.8}}}, "ground_state": {"method": "r²SCAN", "program": "dft", "energy_above_hull_meV_per_atom": 0, "magnetic_order": "none"}, "notes_on_the_results": {"notes": ["By Löwdin's projections, Ga1's p orbital along the axis of Vzz holds 0.87 electrons, and the two across it 0.53 each on average; Ga2's p orbital along the axis of Vzz holds 0.86 electrons, and the two across it 0.60 each on average. These counts move charge from anions to cations, so they compare only between sites with like neighbours, and to about 0.03 electron. They can explain a change of tens of percent in a gradient, but no smaller one.", "Where the asymmetry is near 1, Vzz's sign and axis say little."]}, "run_times": {"this_property": ["r²SCAN single point with electric field gradients (16 atoms, 150 k-points): 15 s on 4 vCPUs (Intel Xeon).", "r²SCAN single point (16 atoms, 150 k-points): 21 s on 4 vCPUs (Intel Xeon).", "Together these used 2.4 vCPU-minutes."]}}